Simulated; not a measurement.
{"step": "star-C4* → CCC* + C*", "abbreviations": {"star-C4": "three bare carbon atoms around a fourth, C4"}, "face": "Mo(321)", "about": "Part of a survey of atoms and small clusters of C, B, Si and P, some with N or O, which a precursor or co-reactant might leave in the thermal atomic layer deposition of Mo on itself. The slab was cut from the crystal at rev-vdW-DF2's lattice (a = 3.149 Å), and is 8.2 Å thick, with its lowest 45% of atoms held. It has narrow (110) terraces, between close-packed steps. In rev-vdW-DF2's tests of this slab with Cl, CO and an adatom, a finer k-mesh than the energies' moved an energy of adsorption by up to 0.02 eV (0.9%), a wider cell (where the site was the same) by 0.010 eV (0.5%), and more held layers by 0.007 eV (0.4%), where the percentages are of those energies' mean size.", "method": "Plane-wave PAW DFT in our DFT code. rev-vdW-DF2 made the structures and vibrations, from starts that learned potentials proposed, and r²SCAN+rVV10, optB88-vdW and RPBE are single points on those structures. optB88-vdW is close kin to rev-vdW-DF2, so their agreement shows little, and RPBE has no dispersion, so it binds large fragments too weakly. A star marks what is adsorbed. Each fragment is alone in its cell on a clean face, where a film that grows is crowded and rough. Energies are electronic, with no zero-point energy unless they say so. The slab is Mo66, with its lowest 30 atoms held, in a cell of 1.11 nm² by 22.5 Å, with a dipole correction. Its k-mesh is 2×2 shifted for structures and 3×3 for energies, which are extrapolated from a Gaussian smearing of 0.2 eV. Each energy had a search for lower electronic states. rev-vdW-DF2's also tested for a magnet, and the other methods have spin only where it found one. Wavenumbers are with the slab held still, so by the reduced mass the stretch of a bond to one of its atoms is too low, by up to about half where that atom is much the lighter. Reactants and products are each at their lowest found, and apart, from runs that aren't among those timed here. Atoms count as bonded within 1.22 times the sum of their covalent radii plus 0.1 Å, and hollows of different stacking aren't told apart.", "search": "The learned potential PET-MAD began 18 scans and 40 guesses with the bonds half made, and refined the lowest, which it also tried at 24 other places. Another learned potential climbed from 32 copies of the lowest tops. DFT tried 2 of the lowest paths, and a lower one may exist. Moves between sites and conformers are taken to be faster than the step. One calculator jumped between all these structures, which is the likely cause of any warning on its trajectory's energy.", "known_errors": ["Against 15 barriers of small molecules on Ru, Rh, Ir and NiAl, derived from measurements (three are those of functionals that match molecular beams, one of them RPBE), the mean absolute error was 0.41 eV (46% of the mean size) in rev-vdW-DF2, 0.50 (55%) in r²SCAN+rVV10, 0.35 (39%) in optB88-vdW and 0.16 (18%) in RPBE. On average rev-vdW-DF2 put the 7 from the gas 0.56 eV (77%) too low, the 5 splittings on the surface 0.29 eV (31%) too low and the 3 recombinations 0.28 eV (22%) too high. In rev-vdW-DF2, 29 differences between them of over 0.2 eV (0.87 on average) were 58% off, and 86% had the right sign. So rev-vdW-DF2 missed our pass mark (0.2 eV and 25%, with differences under 50% off and 85% right in sign). RPBE met it. Trends between faces are barely tested. No measured case had a halogen, a precursor or a large ligand, or was on Mo or a silicide.", "No measured case had B, Si, P, a bare cluster or a C–C scission, and the error in an energy of formation grows with each atom.", "A random 162 steps were searched again on PET-MAD alone, about three times as hard and from another seed. In rev-vdW-DF2 its top was over 0.1 eV lower (about 14% of a typical barrier) in 24, and that much higher in 11. Only 10 of the lower ones were converged saddles that lead to the products, and those were at most 0.5 eV lower.", "As a test of the program alone, VASP made r²SCAN+rVV10 single points on the same structures for 1099 steps of smaller fragments without spin. Its barriers differed from our DFT code's by a mean 0.004 eV (0.6% of their mean size), and by at most 0.03."], "outcome": "The top is a saddle that was converged on DFT's forces, with a negative curvature along its mode. DFT relaxations from its two sides gave the structures before and after it. Those could stop at 0.05 eV/Å, so either may be a shelf and no true minimum.", "top_above_the_reactants_eV": {"rev-vdW-DF2": 0.21, "r²SCAN+rVV10": 0.29, "optB88-vdW": 0.29, "RPBE": 0.22, "range": "0.08 eV, 32% of their mean size (0.08 eV without RPBE)"}, "reaction_energy_eV": {"rev-vdW-DF2": -1.31, "r²SCAN+rVV10": -1.37, "optB88-vdW": -1.23, "RPBE": -1.26, "range": "0.14 eV, 11% of their mean size (0.14 eV without RPBE)", "signs": "agree"}, "rates": {"about": "By transition-state theory, at kT/h over the highest in free energy of the top and the two sides, with no tunnelling, diffusion or count of equivalent paths. Where two fragments meet, a constant is per site, and is to be multiplied by both coverages. The adsorbate's atoms vibrate harmonically on a rigid slab, with imaginary modes and those under 50 cm⁻¹ raised to that, which understates the entropy of what is loosely bound.", "°C": [200, 300, 400], "forward": {"rev-vdW-DF2_zero_point_change_to_the_top_eV": -0.08, "rev-vdW-DF2_prefactor_over_the_top_at_300_°C_per_s": "8.8e+12", "log10_rate_constant_per_s": {"rev-vdW-DF2": [11.4, 11.8, 12.0], "r²SCAN+rVV10": [10.6, 11.1, 11.4], "optB88-vdW": [10.6, 11.1, 11.4], "RPBE": [11.4, 11.7, 12.0], "range": [0.8, 0.7, 0.6], "range_without_RPBE": [0.8, 0.7, 0.6]}}, "backward": {"rev-vdW-DF2_zero_point_change_to_the_top_eV": -0.02, "rev-vdW-DF2_prefactor_over_the_top_at_300_°C_per_s": "8.4e+12", "log10_rate_constant_per_s": {"rev-vdW-DF2": [-3.1, -0.3, 1.7], "r²SCAN+rVV10": [-4.6, -1.5, 0.7], "optB88-vdW": [-3.0, -0.2, 1.8], "RPBE": [-2.6, 0.2, 2.1], "range": [2.0, 1.7, 1.4], "range_without_RPBE": [1.6, 1.3, 1.1]}}}, "in_rev-vdW-DF2": {"apart": {"star-C4*": "C to 3 Mo (×3); C to 1 Mo", "C*": "C to 4 Mo", "CCC*": "C to 4 Mo (×2); C to 3 Mo"}, "along_the_path": {"before": {"eV_against_the_top_on_the_structures_mesh": -0.19, "parting_C2–C4_Å": 1.52, "bonded": "C to 3 Mo (×2); C to 4 Mo (×2)"}, "top": {"eV_against_the_top_on_the_structures_mesh": 0.0, "parting_C2–C4_Å": 1.87, "bonded": "C to 3 Mo (×2); C to 4 Mo (×2)"}, "after": {"eV_against_the_top_on_the_structures_mesh": -0.66, "parting_C2–C4_Å": 2.81, "bonded": "C to 3 Mo; C to 2 Mo; C to 4 Mo (×2)"}}, "at_the_top": {"bonds_to_the_slab_Å": {"C1–Mo(s)": [2.11, 2.19, 2.2], "C2–Mo(s)": [2.29, 2.32, 2.61], "C3–Mo(s)": [2.13, 2.24, 2.25, 2.26], "C4–Mo(s)": [2.1, 2.17, 2.21, 2.23]}, "own_bonds_Å": {"C1–C2": 1.41, "C2–C3": 1.46, "C2–C4": 1.87}, "bader_charge_e": -2.77, "bader_charges_e": {"C1": -0.72, "C2": -0.23, "C3": -0.82, "C4": -0.99}, "work_function_eV": {"clean": 4.45, "with_it": 4.66}, "d_band_centre_of_the_bonded_atoms_when_clean_eV": -0.2, "largest_move_of_a_slab_atom_Å": 0.33, "wavenumbers_cm-1": "413i 297 355 388 400 448 464 507 535 552 911 1177", "structure_Å": "C1 0.00 0.00 0.89; C2 -0.98 -0.99 0.68; C3 -0.87 -2.36 0.19; C4 -2.73 -0.57 0.18; Mo(s) -1.31 0.85 -0.65; Mo(s) 0.85 -1.21 -0.73; Mo(s) 1.56 1.20 0.13; Mo(s) -2.05 -1.67 -1.61; Mo(s) 0.00 -3.56 -1.49; Mo(s) -2.07 -4.11 0.03; Mo(s) -4.08 0.29 -1.38; Mo(s) -4.05 -2.20 0.07"}}, "run_times": ["a search for a fragment's poses with the learned potential PET-MAD (70 atoms): 261 s on 16 vCPUs (Intel Xeon).", "a search for a step's saddles with the learned potential PET-MAD (70 atoms): 274 s on 16 vCPUs (Intel Xeon).", "rev-vdW-DF2 search for a saddle and its ends in our DFT code, with the learned potential PET-MAD choosing the steps (70 atoms): 411 s on 16 vCPUs (AMD EPYC).", "rev-vdW-DF2 relaxation of a slab in our DFT code (66 atoms): 29 s on 16 vCPUs (AMD EPYC).", "rev-vdW-DF2 single point on a slab in our DFT code, with a search for lower electronic states, 3 runs (66 to 70 atoms): 15 to 382 s each on 16 vCPUs (AMD EPYC, Intel Xeon).", "r²SCAN+rVV10 single point on a slab in our DFT code, with a search for lower electronic states, 2 runs (66 to 70 atoms): 109 to 207 s each on 16 vCPUs (AMD EPYC).", "optB88-vdW single point on a slab in our DFT code, with a search for lower electronic states, 2 runs (66 to 70 atoms): 31 to 50 s each on 16 vCPUs (AMD EPYC).", "RPBE single point on a slab in our DFT code, with a search for lower electronic states, 2 runs (66 to 70 atoms): 29 to 36 s each on 16 vCPUs (AMD EPYC).", "searches for saddles and their ends with a learned potential, and not DFT (70 atoms): 20 s on one shared H100.", "rev-vdW-DF2 force constants of an adsorbate by finite differences in our DFT code (70 atoms): 292 s on 16 vCPUs (AMD EPYC)."]}